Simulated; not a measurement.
{"subject": "Diffusion of one Cu adatom on Pt(111) under 3% of biaxial compression", "series": ["Adatoms on Pt(111) under 3% of biaxial compression, in which the adatom changes", "Cu adatoms on Pt(111), under strain, in which the biaxial strain changes"], "substrate": "The cell has Pt₆₄ and one adatom, in 10.77 × 10.77 Å at 60°, and is 22.3 Å high. It was cut from the fcc crystal (a = 3.926 Å in r²SCAN+rVV10), with close-packed rows along x, and its lowest 32 atoms are held. The clean slab was relaxed in each semilocal method, also from one random shake, which found nothing lower by over 0.02 eV. No other reconstruction was tried, whatever the real face does.", "method": {"r²SCAN+rVV10": "Plane-wave PAW in the DFT code, with a cutoff of 570 eV (the middle of a smooth one), 3 × 3 k-points centred on Γ, Gaussian smearing of 0.15 eV extrapolated to zero, and a dipole correction. Sites and saddles were run without spin, unless a test of each found a lower magnetic state. Each site and saddle is converged to 0.03 eV/Å on DFT's own forces, and each saddle's DFT curvature along its path is negative or nearly zero, unless a doubt says otherwise. Forces had an SCF tolerance of 1e-6 eV an atom, which is looser than the default. Each energy had the default, and the program's search for lower electronic states.", "PBEsol": "Converged in the same way at its own lattice constant (-0.2%), with a cutoff of 420 eV. Its points began at r²SCAN+rVV10's, and it had no search of its own for other sites or paths.", "RPBE": "Converged in the same way at its own lattice constant (+1.7%), with a cutoff of 420 eV. Its points began at r²SCAN+rVV10's, and it had no search of its own for other sites or paths.", "search": "The learned potential PET-MAD-S v1.6.0, corrected to this case's 14 r²SCAN+rVV10 points, proposed the structures. From 6 unlike places it found 2 sites and traced 2 paths between sites, and 4 exchanges with one surface atom, of which DFT followed the lowest if it came within about 0.6 eV of the hops. Every energy here is DFT's, but which sites a saddle joins, and the stability of each point in other directions, rest on that corrected potential. An exchange that DFT didn't follow can still end far below the adatom's lowest site.", "left_out": "The energies have no zero-point or thermal part, and no spin–orbit coupling. The cell is neutral, and the surface has no defects but those named."}, "known_errors": ["No measurement on a strained, capped, alloyed or partly covered metal was compared. Against 87 measured barriers on flat faces, mostly of metals, r²SCAN+rVV10's median error is 26% (0.08 eV), more often too high than too low, which misses our mark of 20%. Between cases that share an adatom or a substrate and differ by over 0.1 eV, it has the right order in 169 of 186 pairs, with a mean error of 47% of the mean difference. The measurements have errors too, and those of different laboratories sometimes differ severalfold. On the 67 that all three have, the median errors are 25% in r²SCAN+rVV10, 26% in PBEsol and 19% in RPBE.", "Against 26 measured adsorption energies of metal atoms, nearly all on metals, r²SCAN+rVV10's median error is 26% (0.53 eV; always guessing the measured median gives 15%), and it binds too strongly in 21. That misses our mark of 10%.", "A harder search from other starts, begun on another potential, was made for 24 random cases of this sort. It changed none of 31 barriers by over 0.03 eV, and 2 more had a value in only one of the searches. Rearranged structures are only met by chance, and it met one over 0.1 eV below the usual search's lowest in 1 of those cases. In one its lowest site was 1.6 eV (20%) higher.", "In 15 random cases on flat metals, two more layers with a finer k-mesh and more vacuum changed barriers by a mean of 0.01 eV (2% of their mean size) and at most 0.03 eV, and adsorption energies by a mean of 0.04 eV (1% or less of their mean size) and at most 0.14 eV. In 1 case the larger cell gave no barrier. In one more the two cells' lowest sites were unlike structures, 2.8 eV apart.", "In 11 random cases on flat metals, a wider cell changed barriers by a mean of 0.01 eV (3% of their mean size) and at most 0.07 eV, and adsorption energies by a mean of 0.04 eV (1% of their mean size) and at most 0.11 eV. In one more the two cells' lowest sites were unlike structures, 1.1 eV apart."], "meanings": "An adsorption energy is from the clean slab and the free atom, and is negative where the atom binds. A barrier for hopping is the highest saddle on the lowest route that was found from the adatom's lowest site to a copy of it, less that site's energy. A structure counts as rearranged, and not as a site, if an atom of the slab has left its place, or if the adatom lies over 2 Å below where it would touch the slab from above (by covalent radii).", "doubts": ["Some of these results are doubtful; see the notes after them."], "energies_eV": {"barrier for hopping, in the easiest direction": {"r²SCAN+rVV10": 0.159, "PBEsol": 0.161, "RPBE": 0.139}, "adsorption energy": {"r²SCAN+rVV10": -3.597, "PBEsol": -3.477, "RPBE": -2.668}}, "agreement_between_methods": ["The barrier for hopping spans 0.022 eV among these 3 methods, or 14% of their mean size.", "The adsorption energy spans 0.929 eV among these 3 methods, or 29% of their mean size.", "They agree on the sign of each energy that more than one of them gives."], "rates_per_second": {"about": "At 25, 100, 250 and 400 °C, for crossing one copy of that saddle from the site that its barrier counts from, by transition-state theory with no tunnelling or recrossing. Every method takes r²SCAN+rVV10's prefactors, which treat the adatom alone, on a held slab, as a quantum harmonic oscillator. The prefactors haven't been checked against measurements, and an error of 0.1 eV in a barrier changes a rate 49-fold at 25 °C and 5.6-fold at 400 °C.", "hopping, in the easiest direction": {"prefactor": "2.5e12, 2.5e12, 2.4e12, 2.4e12 (from vibrations of 3.2, 3.2 and 6.4 THz at the site, and 4.0 and 6.4 THz across the saddle)", "note": "The barrier is under 3 kT from 400 °C in r²SCAN+rVV10, PBEsol and RPBE. The motion is then no longer by separate hops, and the rate is only a scale.", "r²SCAN+rVV10": "5.0e9, 1.7e10, 7.2e10, 1.6e11", "PBEsol": "4.7e9, 1.6e10, 6.9e10, 1.5e11", "RPBE": "1.1e10, 3.3e10, 1.1e11, 2.2e11", "fastest_over_slowest": "2.4, 2, 1.6, 1.5"}}, "routes_in_r²SCAN+rVV10": {"barrier for hopping, in the easiest direction": "Routes of this height span the whole plane. On the corrected potential one of them has 2 moves, of 1.6 and 1.6 Å, and advances by (1.4, 2.3) Å."}, "sites_and_saddles_in_r²SCAN+rVV10": {"lowest site": {"place": "an fcc hollow (above no atom of the second layer)", "nearest_neighbours_A": "3 Pt at 2.47", "height_over_the_clean_slab's_outermost_atom_A": 1.9, "most_displaced_atom_of_the_slab": "Pt, by 0.05 Å", "adatom's_Bader_charge_e": 0.42, "adatom's_Hirshfeld_moment_muB": 0.0, "change_in_the_work_function_eV": -0.66, "atoms_around_the_adatom_A": "Cu 0.00 0.00 0.00; Pt 1.38 -0.80 -1.89; Pt 0.00 1.60 -1.89; Pt -1.38 -0.80 -1.89; Pt 2.70 1.56 -1.90; Pt 0.00 -3.12 -1.90; Pt -2.70 1.56 -1.90"}, "saddle of the hop": {"energy_over_the_lowest_site_eV": 0.159, "place": "a bridge", "nearest_neighbours_A": "2 Pt at 2.41, 1 Pt at 2.89", "height_over_the_clean_slab's_outermost_atom_A": 1.9, "most_displaced_atom_of_the_slab": "Pt, by 0.12 Å", "adatom's_Bader_charge_e": 0.42, "adatom's_Hirshfeld_moment_muB": 0.0, "change_in_the_work_function_eV": -0.65, "adatom's_rough_share_of_the_motion_along_the_path": 0.92, "atoms_around_the_adatom_A": "Cu 0.00 0.00 0.00; Pt -0.74 1.20 -1.96; Pt 0.67 -1.24 -1.96; Pt 1.97 1.14 -1.78; Pt -2.05 -1.18 -1.80; Pt 3.34 -1.19 -1.90; Pt 0.64 3.49 -1.90; Pt -0.72 -3.53 -1.91; Pt -3.42 1.14 -1.91"}, "other site 1": {"energy_over_the_lowest_site_eV": 0.051, "place": "an hcp hollow (above an atom of the second layer)", "nearest_neighbours_A": "3 Pt at 2.48", "height_over_the_clean_slab's_outermost_atom_A": 1.93, "most_displaced_atom_of_the_slab": "Pt, by 0.05 Å", "adatom's_Bader_charge_e": 0.42, "adatom's_Hirshfeld_moment_muB": 0.0, "change_in_the_work_function_eV": -0.66, "atoms_around_the_adatom_A": "Cu 0.00 0.00 0.00; Pt 0.00 -1.59 -1.90; Pt -1.37 0.80 -1.90; Pt 1.38 0.80 -1.90; Pt -2.70 -1.56 -1.92; Pt 2.70 -1.56 -1.92; Pt 0.00 3.12 -1.92"}}, "clean_surface": {"work_function_eV": {"r²SCAN+rVV10": 5.86, "PBEsol": 5.83, "RPBE": 5.59}, "top_layer's_d_band_centre_from_the_Fermi_level_eV": {"r²SCAN+rVV10": {"Pt": -2.46}}}, "free_atom": {"moment_muB": {"r²SCAN+rVV10": 1.0, "PBEsol": 1.0, "RPBE": 1.0}}, "notes_on_the_results": {"doubts": ["For the lowest site, saddle of the hop, other site 1 and clean slab, the program warned in r²SCAN+rVV10 that it couldn't rule out a lower magnetic state."]}, "run_times": ["r²SCAN+rVV10 relaxation of a bulk metal in the DFT code (1 atoms): 10 s on 8 vCPUs (AMD EPYC).", "r²SCAN+rVV10 relaxation of a clean slab (64 atoms): 1,157 s on 16 vCPUs (AMD EPYC).", "search for sites and paths on the learned potential PET-MAD-S v1.6.0 (65 atoms): 1,027 s on 8 vCPUs (AMD EPYC).", "r²SCAN+rVV10 single points that steer the search in the DFT code, 2 runs (65 atoms): 302 to 675 s each on 16 vCPUs (AMD EPYC, Intel Xeon).", "search for sites and paths on the learned potential PET-MAD-S v1.6.0, corrected to the DFT points so far, 3 runs (65 atoms): 115 to 553 s each on 8 vCPUs (AMD EPYC).", "r²SCAN+rVV10 points that settle a minimum, and its search for lower states, in the DFT code, 2 runs (65 atoms): 1,779 to 1,898 s each on 16 vCPUs (AMD EPYC).", "r²SCAN+rVV10 points that settle a saddle, and its search for lower states, in the DFT code (65 atoms): 1,599 s on 16 vCPUs (AMD EPYC).", "r²SCAN+rVV10 single point of a clean slab, with the search for lower states, in the DFT code (64 atoms): 2,560 s on 16 vCPUs (Intel Xeon).", "r²SCAN+rVV10 states of a free atom in the DFT code (1 atoms): 40 s on 8 vCPUs (AMD EPYC).", "r²SCAN+rVV10 single points for the adatom's vibrations in the DFT code, 2 runs (65 atoms): 485 to 628 s each on 16 vCPUs (Intel Xeon, Intel Xeon 6975P-C).", "PBEsol relaxation of a bulk metal in the DFT code (1 atoms): 7 s on 8 vCPUs (AMD EPYC).", "PBEsol relaxation of a clean slab, 2 runs (64 atoms): 22 to 291 s each on 16 vCPUs (AMD EPYC, Intel Xeon 6975P-C).", "PBEsol single point of a clean slab, with the search for lower states, in the DFT code (64 atoms): 291 s on 16 vCPUs (AMD EPYC 9755).", "PBEsol states of a free atom in the DFT code (1 atoms): 11 s on 8 vCPUs (AMD EPYC).", "PBEsol points that settle a minimum, and its search for lower states, in the DFT code, 2 runs (65 atoms): 523 to 693 s each on 16 vCPUs (Intel Xeon).", "PBEsol points that settle a saddle, and its search for lower states, in the DFT code (65 atoms): 443 s on 16 vCPUs (Intel Xeon).", "RPBE relaxation of a bulk metal in the DFT code (1 atoms): 8 s on 8 vCPUs (AMD EPYC).", "RPBE relaxation of a clean slab, 2 runs (64 atoms): 16 to 419 s each on 16 vCPUs (AMD EPYC, Intel Xeon 6975P-C).", "RPBE single point of a clean slab, with the search for lower states, in the DFT code (64 atoms): 223 s on 16 vCPUs (AMD EPYC).", "RPBE states of a free atom in the DFT code (1 atoms): 11 s on 8 vCPUs (AMD EPYC).", "RPBE points that settle a minimum, and its search for lower states, in the DFT code, 2 runs (65 atoms): 250 to 298 s each on 16 vCPUs (AMD EPYC, Intel Xeon).", "RPBE points that settle a saddle, and its search for lower states, in the DFT code (65 atoms): 829 s on 16 vCPUs (Intel Xeon)."]}